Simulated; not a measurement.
{"formula": "Ba8AuBi5", "space_group": "I-4", "property": "effective masses", "method": {"name": "r²SCAN+rVV10 without spin–orbit coupling or phonons, as the bare bands' conductivity masses, averaged over each edge's carriers at 300 K", "program": "The DFT code and BoltzTraP2 26.3.1"}, "notes": ["A carrier's mass is the harmonic mean over directions.", "The distance to the next band is the least at one k-point, among the states within 0.1 eV of the edge.", "Spin–orbit coupling on its heavy atoms can change the masses markedly.", "Coordinates of k are in the reciprocal axes of the conventional cell.", "The remaining notes are on the crystal's structure and ground state.", "The ground state's two gaps alone don't show whether spin–orbit coupling has inverted the bands.", "Without spin–orbit coupling, the gap in r²SCAN+rVV10 of a compound of Pb, Bi or Po can be far wider than the real one, as it is in PbTe and Bi₂Te₃.", "With spin–orbit coupling a gap in r²SCAN+rVV10 is usually too narrow, unless the bands are inverted, so it needn't be nearer the real one than the gap without."], "caution": "Some of these results are doubtful; see the notes after them.", "values": {"electron_mass_mₑ": 1.4, "electron_masses_by_direction_mₑ": {"in the ab plane": 13, "along c": 0.49}, "electron_density_of_states_mass_mₑ": 6.3, "effective_density_of_conduction_states_at_300_K_per_cm3": 3.9e+20, "conduction_bottom_at": "zone-boundary point k = (0.5, 0, 0.5)", "distance_to_the_next_conduction_band_eV": 0.05, "hole_mass_mₑ": 1.1, "hole_masses_by_direction_mₑ": {"in the ab plane": 0.89, "along c": 1.7}, "hole_density_of_states_mass_mₑ": 2.5, "effective_density_of_valence_states_at_300_K_per_cm3": 1e+20, "valence_top_at": "near k = (0.29, 0.04, 0)", "distance_to_the_next_valence_band_eV": 0.01}, "structure": {"cell": {"a": 10.54, "c": 10.526}, "sites": [["Ba", "8g", 0.074, 0.181, 0.3108], ["Ba", "8g", 0.074, 0.3264, 0.9501], ["Au", "2a", 0, 0, 0], ["Bi", "2c", 0, 0.5, 0.25], ["Bi", "8g", 0.1281, 0.2514, 0.6291]], "relaxed_in": "r²SCAN+rVV10", "starting_structure": "a calculated one from the Alexandria database"}, "ground_state": {"method": "r²SCAN+rVV10", "program": "dft", "energy_above_hull_meV_per_atom": 11, "magnetic_order": "none"}, "notes_on_the_results": {"notes": ["Spin–orbit coupling may invert these bands, which would make these masses false."], "on_the_method": {"known_error": "Spin–orbit coupling takes much of this crystal's gap, so these masses can be far off, which our tests don't cover."}}, "run_times": {"this_property": ["r²SCAN+rVV10 single point with band energies, 6 runs (14 atoms, 45 k-points): from 13 s (bands at 18 k-points) to 1.9 min (bands at 320 k-points) on 16 vCPUs (AMD EPYC), summing to 6.9 min.", "r²SCAN+rVV10 single point with band energies (14 atoms, 45 k-points, bands at 2 k-points): 23 s on 4 vCPUs (AMD EPYC).", "BoltzTraP2, band interpolation and Boltzmann transport (14 atoms, 8 bands, 628 irreducible k-points): 12 s on 4 vCPUs (AMD EPYC).", "Together these used 1.9 vCPU-hours."]}}